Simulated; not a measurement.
{"material": "NbCr₂ on Si(111)", "family": "metallic compounds on silicon and germanium", "design": {"semiconductor": "Si", "face": "(111)", "contact": "NbCr2"}, "name": "NbCr₂ on Si(111)", "semiconductor": "Si", "semiconductor_face": "(111)", "contact": "NbCr2", "contact_structure": "relaxed from COD 1524739", "contact_space_group": "Fd-3m", "spin": "none, so any magnetic order is left out", "terminating_element": null, "segregated_element": null, "method": "Periodic cells of alternating semiconductor and contact, each with two interfaces and its own orientation of the contact, which takes the strain. The learned potential PET-MAD chose each cell's endings and arrangement. Our DFT code then relaxed all but the semiconductor's middle in r²SCAN (PAW, 480 eV). A barrier joins r²SCAN's Fermi level to the bulk's HSE06 band edges through the electrostatic potential in that middle, with spin–orbit coupling in the valence edge. It and the interface energy are means of the cell's two interfaces. The interface energy is against the bulk semiconductor and the strained contact, whose strain energy is the learned potential's, at the chemical potentials given, which are in the middle of any range that is left free, and against the pure element for any added atoms. That with no reservoir has each cell at the potentials that favour it least, of those that the two crystals allow. A relaxation has settled once its forces are under 0.12 eV/Å and the next step promises under 0.03 eV, or once they are under 0.35 eV/Å and two steps have gained under 0.03 eV.", "check_against_measurements": {"summary": "This method failed its comparison with measurements on such contacts. Against published barriers of 12 compound contacts on Si and Ge, half of them sputtered nitrides and most with one reading, it was 0.30 eV off (root mean square). The difference between two contacts was 0.36 eV off, which is worse than the 0.26 eV of predicting none, and had the right sign in only 7 of 18 pairs that differ by 0.2 eV or more. Three of the nitrides, including the worst miss, had an amorphous layer at the interface, which the calculation lacks, but it fails without them too. SiGe and interface energies are unchecked. So these values are this method's, and aren't known to be a real contact's.", "properties": {}}, "notes": ["every interface is clean and at 0 K; the search lets the outer 3 to 4 Å of each crystal mix, which for a reactive metal can take up most or all of the contact, as that may be only 11 Å thick", "the search is short and can miss the lowest arrangement, and the barriers have no image lowering or band bending", "the k-mesh is shifted to leave out the zone's centre, so states at a band's very edge aren't sampled; a negative barrier means that the Fermi level lies in the band, and its size is rough", "VASP supplied the band edges' small steps from the k-mesh to the true extrema, and the spin–orbit shift"], "caution": "Some of these results are doubtful; see the notes after them.", "electron_barrier_eV": 0.41, "hole_barrier_eV": 0.71, "hse06_band_gap_eV": 1.12, "interface_energy_J_per_m2": 0.21, "interface_energy_with_no_reservoir_J_per_m2": 0.23, "values_are": "means over the cells", "cells_without_a_result": 0, "barrier_standard_error_eV": 0.07, "barrier_standard_error_is": "from the 0.14 eV by which such a contact's cells usually scatter", "chemical_potentials_against_the_elements_eV": {"Si": 0.0, "Nb": -0.04, "Cr": -0.02}, "cells": [{"contact_face": "(110)", "contact_strains_percent": [4.9, -3.6], "area_angstrom2": 102.5, "formula": "Cr65Nb39Si125", "electron_barrier_eV": 0.38, "hole_barrier_eV": 0.74, "interface_energy_J_per_m2": 0.09, "rough_electron_barriers_at_the_semiconductors_upper_and_lower_faces_from_the_field_in_its_middle_eV": [0.18, 0.58], "depth_of_the_deepest_atom_whose_bonding_differs_from_the_bulks_angstrom": 3.9, "k_mesh": [4, 2, 1], "largest_force_eV_per_angstrom": 0.114, "relaxation_settled": true, "thickest_mixed_layer_angstrom": 2.7, "contact_atoms": 104, "contact_atoms_over_3.6_angstrom_from_the_semiconductors": 62, "structure_from_the_learned_potential": {"lattice_angstrom": [[0.0, 6.662, 0.0], [-15.386, 0.0, 0.0], [4.803, -1.47, 37.519]], "species": ["Nb", "Cr", "Cr", "Cr", "Cr", "Nb", "Nb", "Cr", "Nb", "Cr", "Nb", "Nb", "Cr", "Cr", "Cr", "Cr", "Cr", "Cr", "Si", "Si", "Nb", "Cr", "Nb", "Nb", "Nb", "Cr", "Cr", "Nb", "Nb", "Cr", "Si", "Si", "Si", "Si", "Si", "Si", "Si", "Si", "Nb", "Si", "Nb", "Si", "Si", "Si", "Si", "Si", "Si", "Si", "Si", "Si", "Si", "Si", "Si", "Si", "Si", "Si", "Si", "Si", "Si", "Si", "Si", "Si", "Si", "Si", "Si", "Si", "Si", "Si", "Si", "Si", "Si", "Si", "Si", "Si", "Si", "Si", "Si", "Si", "Si", "Si", "Si", "Si", "Si", "Si", "Si", "Si", "Si", "Si", "Si", "Si", "Si", "Si", "Si", "Si", "Si", "Si", "Si", "Si", "Si", "Si", "Si", "Si", "Si", "Si", "Si", "Si", "Si", "Si", "Si", "Si", "Si", "Si", "Si", "Si", "Si", "Si", "Si", "Si", "Si", "Si", "Si", "Si", "Si", "Si", "Si", "Si", "Si", "Si", "Si", "Si", "Si", "Si", "Si", "Si", "Si", "Si", "Si", "Si", "Si", "Si", "Cr", "Nb", "Si", "Si", "Si", "Si", "Si", "Si", "Si", "Si", "Si", "Si", "Si", "Si", "Si", "Si", "Si", "Nb", "Cr", "Nb", "Cr", "Nb", "Nb", "Nb", "Cr", "Cr", "Cr", "Nb", "Cr", "Cr", "Cr", "Cr", "Cr", "Cr", "Cr", "Cr", "Nb", "Nb", "Nb", "Cr", "Cr", "Nb", "Cr", "Cr", "Nb", "Nb", "Cr", "Cr", "Cr", "Cr", "Cr", "Cr", "Cr", "Nb", "Nb", "Nb", "Cr", "Cr", "Cr", "Cr", "Cr", "Cr", "Nb", "Nb", "Nb", "Cr", "Cr", "Cr", "Cr", "Cr", "Cr", "Nb", "Nb", "Nb", "Cr", "Cr", "Cr", "Cr", "Cr", "Cr", "Nb", "Nb", "Nb", "Cr", "Cr", "Cr", "Cr", "Cr", "Cr"], "cartesian_positions_angstrom": [[-10.333, 5.586, -15.144], [-1.388, 1.441, -15.106], [-14.212, 1.466, -15.104], [-11.643, 1.426, -15.117], [-9.043, 1.43, -15.102], [-0.089, 5.585, -15.092], [-7.784, 3.917, -15.083], [-6.488, 1.431, -15.062], [-5.205, 5.57, -15.054], [-3.938, 1.4, -15.044], [-12.914, 3.926, -15.095], [-2.661, 3.923, -15.031], [-10.303, 3.033, -14.003], [-12.944, 6.494, -13.983], [-2.699, 6.401, -13.918], [-7.818, 6.499, -13.928], [-0.067, 3.119, -13.896], [-5.176, 3.022, -13.861], [-6.518, 4.758, -12.92], [-11.598, 4.771, -12.958], [-0.116, 0.552, -12.738], [-1.326, 4.751, -12.684], [-10.329, 0.46, -12.669], [-2.69, 2.326, -12.61], [-5.32, 0.491, -12.53], [-14.151, 4.723, -12.529], [-9.069, 4.824, -12.526], [-7.778, 2.406, -12.504], [-12.883, 2.363, -12.506], [-4.002, 4.704, -12.33], [-10.377, 2.834, -11.679], [-2.503, 6.616, -11.611], [-13.137, 6.615, -11.6], [-0.242, 2.812, -11.547], [-7.89, 0.077, -11.462], [-5.252, 2.809, -11.398], [-0.17, 5.631, -10.613], [-2.304, 4.051, -10.565], [-6.566, 4.824, -10.365], [-11.43, 0.893, -10.393], [-11.525, 4.826, -10.361], [-13.849, 3.682, -10.343], [-4.344, 6.149, -10.278], [-8.892, 3.891, -10.282], [-7.633, 6.595, -8.477], [-5.742, 3.277, -8.38], [-0.045, 6.56, -8.366], [-1.999, 3.386, -8.288], [-11.526, 0.059, -8.226], [-9.624, 3.318, -8.159], [-13.538, 3.317, -8.098], [-3.879, 6.621, -8.088], [-7.652, 4.442, -7.485], [-1.92, 1.116, -7.546], [-9.53, 1.041, -7.502], [-5.829, 1.095, -7.477], [-13.522, 1.043, -7.49], [-11.569, 4.427, -7.468], [-3.914, 4.39, -7.399], [-0.081, 4.438, -7.405], [-5.77, 1.11, -5.104], [-7.693, 4.442, -5.104], [-1.923, 1.11, -5.104], [-3.846, 4.442, -5.104], [-13.462, 1.11, -5.104], [0.0, 4.442, -5.104], [-9.616, 1.11, -5.104], [-11.539, 4.442, -5.104], [-3.846, 2.221, -4.318], [-5.77, 5.552, -4.318], [0.0, 2.221, -4.318], [-1.923, 5.552, -4.318], [-11.539, 2.221, -4.318], [-13.462, 5.552, -4.318], [-7.693, 2.221, -4.318], [-9.616, 5.552, -4.318], [-3.846, 2.221, -1.963], [-5.77, 5.552, -1.963], [0.0, 2.221, -1.963], [-1.923, 5.552, -1.963], [-11.539, 2.221, -1.963], [-13.462, 5.552, -1.963], [-7.693, 2.221, -1.963], [-9.616, 5.552, -1.963], [-1.923, 3.331, -1.178], [-3.846, 0.0, -1.178], [-13.462, 3.331, -1.178], [0.0, 6.662, -1.178], [-9.616, 3.331, -1.178], [-11.539, 6.662, -1.178], [-5.77, 3.331, -1.178], [-7.693, 6.662, -1.178], [-1.923, 3.331, 1.178], [-3.846, 6.662, 1.178], [-13.462, 3.331, 1.178], [0.0, 6.662, 1.178], [-9.616, 3.331, 1.178], [-11.539, 6.662, 1.178], [-5.77, 3.331, 1.178], [-7.693, 6.662, 1.178], [0.0, 4.442, 1.963], [-1.923, 1.11, 1.963], [-11.539, 4.442, 1.963], [-13.462, 1.11, 1.963], [-7.693, 4.442, 1.963], [-9.616, 1.11, 1.963], [-3.846, 4.442, 1.963], [-5.77, 1.11, 1.963], [0.0, 4.442, 4.318], [-1.923, 1.11, 4.318], [-11.539, 4.442, 4.318], [-13.462, 1.11, 4.318], [-7.693, 4.442, 4.318], [-9.616, 1.11, 4.318], [-3.846, 4.442, 4.318], [-5.77, 1.11, 4.318], [-13.462, 5.552, 5.104], [0.0, 2.221, 5.104], [-9.616, 5.552, 5.104], [-11.539, 2.221, 5.104], [-5.77, 5.552, 5.104], [-7.693, 2.221, 5.104], [-1.923, 5.552, 5.104], [-3.846, 2.221, 5.104], [-1.922, 5.513, 7.423], [-9.584, 5.568, 7.435], [-0.039, 2.089, 7.442], [-7.662, 2.26, 7.442], [-13.434, 5.502, 7.482], [-5.758, 5.658, 7.478], [-3.876, 2.189, 7.483], [-11.559, 2.137, 7.516], [-9.627, 3.333, 8.126], [-13.541, 3.267, 8.168], [-1.937, 3.3, 8.14], [-5.768, 3.434, 8.233], [-15.392, 6.526, 8.291], [-7.708, 0.083, 8.314], [-3.751, 0.011, 8.325], [-11.495, 6.562, 8.383], [-4.1, 3.028, 10.105], [-5.628, 5.678, 10.199], [-14.082, 3.137, 10.405], [-9.674, 3.492, 10.408], [-6.644, 3.255, 10.395], [-1.669, 3.39, 10.411], [-0.228, 6.1, 10.603], [-10.91, 5.973, 10.639], [-7.846, 0.568, 10.63], [-3.322, 0.574, 10.614], [-13.286, 0.757, 10.704], [-3.318, 4.81, 11.438], [-5.402, 1.561, 11.496], [-10.811, 1.8, 11.551], [-8.002, 4.918, 11.537], [-13.129, 4.909, 11.615], [-0.378, 1.691, 11.598], [-8.132, 2.413, 12.492], [-1.783, 6.571, 12.487], [-0.379, 4.215, 12.514], [-9.401, 6.68, 12.516], [-2.961, 2.373, 12.544], [-5.58, 4.052, 12.668], [-10.668, 4.238, 12.686], [-14.495, 6.629, 12.734], [-11.969, 6.701, 12.74], [-6.765, 6.594, 12.711], [-13.231, 2.471, 12.758], [-4.307, 6.522, 12.737], [-2.966, 4.892, 13.847], [-8.107, 4.952, 13.902], [-10.658, 1.668, 13.93], [-5.537, 1.6, 13.902], [-0.425, 1.632, 13.943], [-13.232, 4.972, 13.981], [-1.698, 3.292, 15.045], [-8.11, 0.797, 15.058], [-0.425, 5.782, 15.074], [-2.966, 0.761, 15.073], [-9.377, 3.298, 15.078], [-4.246, 3.244, 15.078], [-10.662, 5.82, 15.114], [-6.835, 3.254, 15.086], [-14.535, 3.313, 15.136], [-5.543, 5.748, 15.114], [-13.244, 0.811, 15.165], [-11.943, 3.316, 15.159], [-13.241, 4.963, 16.378], [-2.972, 4.924, 16.316], [-8.109, 4.946, 16.324], [-10.664, 1.645, 16.352], [-0.428, 1.628, 16.34], [-5.538, 1.608, 16.335], [-8.105, 2.454, 17.532], [-13.242, 2.462, 17.586], [-2.975, 2.445, 17.533], [-11.956, 6.627, 17.569], [-1.698, 6.607, 17.535], [-6.828, 6.612, 17.522], [-14.531, 6.618, 17.566], [-4.249, 6.604, 17.526], [-9.386, 6.628, 17.536], [-10.67, 4.132, 17.559], [-0.421, 4.121, 17.555], [-5.537, 4.106, 17.537], [-0.419, 1.615, 18.777], [-5.538, 1.609, 18.753], [-10.675, 1.628, 18.77], [-13.243, 4.952, 18.799], [-2.974, 4.948, 18.766], [-8.107, 4.957, 18.758], [-10.677, 5.79, 19.984], [-0.416, 5.774, 20.0], [-5.541, 5.776, 19.956], [-14.531, 3.275, 20.021], [-4.249, 3.28, 19.974], [-9.391, 3.292, 19.984], [-1.694, 3.281, 19.999], [-6.824, 3.282, 19.962], [-11.961, 3.285, 20.011], [-13.242, 0.793, 20.01], [-2.971, 0.79, 19.975], [-8.108, 0.8, 19.965], [-2.974, 4.96, 21.194], [-8.112, 4.966, 21.167], [-13.246, 4.948, 21.215], [-0.411, 1.597, 21.224], [-5.536, 1.605, 21.162], [-10.675, 1.626, 21.194]]}, "structure_relaxed_in_r2scan": {"lattice_angstrom": [[0.0, 6.662, 0.0], [-15.386, 0.0, 0.0], [4.8, -1.363, 37.584]], "species": ["Nb", "Cr", "Cr", "Cr", "Cr", "Nb", "Nb", "Cr", "Nb", "Cr", "Nb", "Nb", "Cr", "Cr", "Cr", "Cr", "Cr", "Cr", "Si", "Si", "Nb", "Cr", "Nb", "Nb", "Nb", "Cr", "Cr", "Nb", "Nb", "Cr", "Si", "Si", "Si", "Si", "Si", "Si", "Si", "Si", "Nb", "Si", "Nb", "Si", "Si", "Si", "Si", "Si", "Si", "Si", "Si", "Si", "Si", "Si", "Si", "Si", "Si", "Si", "Si", "Si", "Si", "Si", "Si", "Si", "Si", "Si", "Si", "Si", "Si", "Si", "Si", "Si", "Si", "Si", "Si", "Si", "Si", "Si", "Si", "Si", "Si", "Si", "Si", "Si", "Si", "Si", "Si", "Si", "Si", "Si", "Si", "Si", "Si", "Si", "Si", "Si", "Si", "Si", "Si", "Si", "Si", "Si", "Si", "Si", "Si", "Si", "Si", "Si", "Si", "Si", "Si", "Si", "Si", "Si", "Si", "Si", "Si", "Si", "Si", "Si", "Si", "Si", "Si", "Si", "Si", "Si", "Si", "Si", "Si", "Si", "Si", "Si", "Si", "Si", "Si", "Si", "Si", "Si", "Si", "Si", "Si", "Si", "Cr", "Nb", "Si", "Si", "Si", "Si", "Si", "Si", "Si", "Si", "Si", "Si", "Si", "Si", "Si", "Si", "Si", "Nb", "Cr", "Nb", "Cr", "Nb", "Nb", "Nb", "Cr", "Cr", "Cr", "Nb", "Cr", "Cr", "Cr", "Cr", "Cr", "Cr", "Cr", "Cr", "Nb", "Nb", "Nb", "Cr", "Cr", "Nb", "Cr", "Cr", "Nb", "Nb", "Cr", "Cr", "Cr", "Cr", "Cr", "Cr", "Cr", "Nb", "Nb", "Nb", "Cr", "Cr", "Cr", "Cr", "Cr", "Cr", "Nb", "Nb", "Nb", "Cr", "Cr", "Cr", "Cr", "Cr", "Cr", "Nb", "Nb", "Nb", "Cr", "Cr", "Cr", "Cr", "Cr", "Cr", "Nb", "Nb", "Nb", "Cr", "Cr", "Cr", "Cr", "Cr", "Cr"], "cartesian_positions_angstrom": [[-10.337, 5.477, -15.144], [-1.371, 1.354, -15.144], [-14.201, 1.374, -15.138], [-11.632, 1.343, -15.145], [-9.052, 1.33, -15.141], [-0.066, 5.5, -15.13], [-7.778, 3.782, -15.118], [-6.479, 1.323, -15.108], [-5.18, 5.487, -15.109], [-3.908, 1.305, -15.11], [-12.912, 3.798, -15.086], [-2.638, 3.825, -15.086], [-10.314, 2.941, -14.021], [-12.915, 6.395, -14.073], [-2.698, 6.301, -13.999], [-7.802, 6.409, -14.02], [-0.051, 3.049, -13.925], [-5.156, 2.908, -14.014], [-6.476, 4.643, -13.021], [-11.608, 4.68, -12.932], [-0.109, 0.416, -12.794], [-1.342, 4.654, -12.718], [-10.292, 0.382, -12.7], [-2.68, 2.279, -12.668], [-5.3, 0.37, -12.599], [-14.156, 4.61, -12.54], [-9.068, 4.768, -12.585], [-7.801, 2.365, -12.516], [-12.899, 2.281, -12.468], [-3.966, 4.634, -12.35], [-10.388, 2.756, -11.684], [-2.531, 6.581, -11.68], [-13.093, 6.479, -11.704], [-0.241, 2.643, -11.557], [-7.841, 0.016, -11.518], [-5.278, 2.711, -11.549], [-0.227, 5.472, -10.656], [-2.289, 3.926, -10.584], [-6.54, 4.711, -10.542], [-11.49, 0.804, -10.448], [-11.528, 4.723, -10.328], [-13.896, 3.603, -10.35], [-4.359, 6.019, -10.293], [-8.894, 3.858, -10.325], [-7.608, 6.579, -8.499], [-5.792, 3.36, -8.358], [-0.042, 6.561, -8.42], [-2.005, 3.376, -8.276], [-11.518, 0.108, -8.222], [-9.594, 3.341, -8.146], [-13.52, 3.344, -8.1], [-3.878, 6.644, -8.122], [-7.659, 4.472, -7.425], [-1.912, 1.105, -7.547], [-9.502, 1.052, -7.514], [-5.826, 1.139, -7.504], [-13.527, 1.054, -7.497], [-11.537, 4.446, -7.466], [-3.924, 4.415, -7.395], [-0.08, 4.453, -7.408], [-5.77, 1.11, -5.104], [-7.693, 4.442, -5.104], [-1.923, 1.11, -5.104], [-3.846, 4.442, -5.104], [-13.462, 1.11, -5.104], [0.0, 4.442, -5.104], [-9.616, 1.11, -5.104], [-11.539, 4.442, -5.104], [-3.846, 2.221, -4.318], [-5.77, 5.552, -4.318], [0.0, 2.221, -4.318], [-1.923, 5.552, -4.318], [-11.539, 2.221, -4.318], [-13.462, 5.552, -4.318], [-7.693, 2.221, -4.318], [-9.616, 5.552, -4.318], [-3.846, 2.221, -1.963], [-5.77, 5.552, -1.963], [0.0, 2.221, -1.963], [-1.923, 5.552, -1.963], [-11.539, 2.221, -1.963], [-13.462, 5.552, -1.963], [-7.693, 2.221, -1.963], [-9.616, 5.552, -1.963], [-1.923, 3.331, -1.178], [-3.846, 0.0, -1.178], [-13.462, 3.331, -1.178], [0.0, 6.662, -1.178], [-9.616, 3.331, -1.178], [-11.539, 6.662, -1.178], [-5.77, 3.331, -1.178], [-7.693, 6.662, -1.178], [-1.923, 3.331, 1.178], [-3.846, 6.662, 1.178], [-13.462, 3.331, 1.178], [0.0, 6.662, 1.178], [-9.616, 3.331, 1.178], [-11.539, 6.662, 1.178], [-5.77, 3.331, 1.178], [-7.693, 6.662, 1.178], [0.0, 4.442, 1.963], [-1.923, 1.11, 1.963], [-11.539, 4.442, 1.963], [-13.462, 1.11, 1.963], [-7.693, 4.442, 1.963], [-9.616, 1.11, 1.963], [-3.846, 4.442, 1.963], [-5.77, 1.11, 1.963], [0.0, 4.442, 4.318], [-1.923, 1.11, 4.318], [-11.539, 4.442, 4.318], [-13.462, 1.11, 4.318], [-7.693, 4.442, 4.318], [-9.616, 1.11, 4.318], [-3.846, 4.442, 4.318], [-5.77, 1.11, 4.318], [-13.462, 5.552, 5.104], [0.0, 2.221, 5.104], [-9.616, 5.552, 5.104], [-11.539, 2.221, 5.104], [-5.77, 5.552, 5.104], [-7.693, 2.221, 5.104], [-1.923, 5.552, 5.104], [-3.846, 2.221, 5.104], [-1.906, 5.483, 7.417], [-9.614, 5.601, 7.436], [-0.029, 2.072, 7.436], [-7.662, 2.28, 7.438], [-13.428, 5.501, 7.475], [-5.768, 5.671, 7.473], [-3.868, 2.148, 7.5], [-11.557, 2.131, 7.515], [-9.628, 3.355, 8.119], [-13.538, 3.26, 8.17], [-1.922, 3.271, 8.149], [-5.754, 3.441, 8.248], [-15.381, 6.512, 8.294], [-7.724, 0.1, 8.32], [-3.745, -0.04, 8.32], [-11.532, 6.57, 8.457], [-4.092, 3.05, 10.126], [-5.649, 5.686, 10.21], [-14.094, 3.132, 10.419], [-9.724, 3.536, 10.416], [-6.626, 3.259, 10.409], [-1.661, 3.354, 10.425], [-0.18, 6.111, 10.614], [-10.802, 5.83, 10.675], [-7.935, 0.556, 10.642], [-3.305, 0.624, 10.593], [-13.261, 0.781, 10.681], [-3.317, 4.825, 11.408], [-5.4, 1.534, 11.475], [-10.772, 1.877, 11.659], [-7.999, 4.906, 11.518], [-13.087, 4.857, 11.644], [-0.384, 1.7, 11.619], [-8.138, 2.429, 12.482], [-1.757, 6.54, 12.453], [-0.349, 4.247, 12.517], [-9.421, 6.684, 12.54], [-2.958, 2.371, 12.566], [-5.562, 4.043, 12.666], [-10.668, 4.214, 12.844], [-14.433, 6.632, 12.716], [-11.939, 6.695, 12.639], [-6.807, 6.604, 12.712], [-13.236, 2.447, 12.784], [-4.287, 6.517, 12.73], [-2.963, 4.901, 13.849], [-8.081, 4.94, 13.912], [-10.638, 1.635, 14.028], [-5.544, 1.577, 13.895], [-0.446, 1.633, 13.986], [-13.236, 4.98, 14.016], [-1.707, 3.291, 15.026], [-8.095, 0.801, 15.063], [-0.426, 5.763, 15.071], [-2.969, 0.761, 15.057], [-9.344, 3.312, 15.101], [-4.244, 3.238, 15.086], [-10.663, 5.824, 15.149], [-6.818, 3.241, 15.077], [-14.528, 3.323, 15.126], [-5.544, 5.756, 15.087], [-13.234, 0.812, 15.169], [-11.946, 3.317, 15.187], [-13.242, 4.97, 16.379], [-2.981, 4.927, 16.313], [-8.096, 4.963, 16.339], [-10.656, 1.645, 16.373], [-0.419, 1.609, 16.323], [-5.533, 1.606, 16.33], [-8.1, 2.448, 17.534], [-13.24, 2.453, 17.585], [-2.961, 2.43, 17.527], [-11.953, 6.626, 17.6], [-1.705, 6.597, 17.542], [-6.809, 6.607, 17.546], [-14.534, 6.613, 17.578], [-4.243, 6.596, 17.544], [-9.37, 6.631, 17.564], [-10.663, 4.141, 17.576], [-0.425, 4.117, 17.542], [-5.534, 4.106, 17.538], [-0.407, 1.603, 18.777], [-5.525, 1.604, 18.773], [-10.672, 1.629, 18.786], [-13.236, 4.956, 18.805], [-2.979, 4.933, 18.787], [-8.097, 4.952, 18.786], [-10.657, 5.782, 20.012], [-0.416, 5.762, 20.008], [-5.537, 5.76, 19.986], [-14.534, 3.289, 20.009], [-4.239, 3.267, 19.984], [-9.378, 3.28, 20.009], [-1.697, 3.274, 19.998], [-6.81, 3.27, 19.994], [-11.953, 3.287, 20.019], [-13.235, 0.805, 20.023], [-2.962, 0.782, 19.995], [-8.1, 0.817, 19.99], [-2.976, 4.942, 21.237], [-8.097, 4.959, 21.214], [-13.227, 4.953, 21.23], [-0.411, 1.61, 21.232], [-5.536, 1.615, 21.199], [-10.671, 1.641, 21.228]]}}, {"contact_face": "(111)", "contact_strains_percent": [4.1, 4.1], "area_angstrom2": 89.7, "formula": "Cr58Nb35Si109", "electron_barrier_eV": 0.51, "hole_barrier_eV": 0.61, "interface_energy_J_per_m2": 0.16, "rough_electron_barriers_at_the_semiconductors_upper_and_lower_faces_from_the_field_in_its_middle_eV": [0.37, 0.66], "depth_of_the_deepest_atom_whose_bonding_differs_from_the_bulks_angstrom": 4.0, "k_mesh": [4, 4, 1], "largest_force_eV_per_angstrom": 0.056, "relaxation_settled": true, "thickest_mixed_layer_angstrom": 2.2, "contact_atoms": 93, "contact_atoms_over_3.6_angstrom_from_the_semiconductors": 60, "structure_from_the_learned_potential": {"lattice_angstrom": [[-1.923, 9.993, 0.0], [-7.693, -6.662, 0.0], [-0.108, 5.174, 38.222]], "species": ["Nb", "Nb", "Nb", "Nb", "Cr", "Cr", "Cr", "Cr", "Nb", "Nb", "Nb", "Nb", "Si", "Si", "Si", "Si", "Cr", "Si", "Cr", "Cr", "Cr", "Si", "Cr", "Cr", "Si", "Si", "Nb", "Si", "Si", "Si", "Si", "Si", "Nb", "Si", "Si", "Si", "Si", "Si", "Si", "Si", "Si", "Si", "Si", "Si", "Si", "Si", "Si", "Si", "Si", "Si", "Si", "Si", "Si", "Si", "Si", "Si", "Si", "Si", "Si", "Si", "Si", "Si", "Si", "Si", "Si", "Si", "Si", "Si", "Si", "Si", "Si", "Si", "Si", "Si", "Si", "Si", "Si", "Si", "Si", "Si", "Si", "Si", "Si", "Si", "Si", "Si", "Si", "Si", "Si", "Si", "Si", "Si", "Si", "Si", "Si", "Si", "Si", "Si", "Si", "Si", "Si", "Si", "Si", "Si", "Si", "Si", "Si", "Si", "Si", "Si", "Si", "Si", "Si", "Si", "Si", "Si", "Si", "Si", "Nb", "Si", "Si", "Si", "Si", "Si", "Si", "Si", "Si", "Si", "Si", "Si", "Nb", "Nb", "Nb", "Nb", "Cr", "Cr", "Cr", "Cr", "Nb", "Nb", "Nb", "Nb", "Cr", "Cr", "Cr", "Cr", "Cr", "Cr", "Cr", "Cr", "Cr", "Cr", "Cr", "Cr", "Nb", "Nb", "Nb", "Nb", "Cr", "Cr", "Cr", "Cr", "Nb", "Nb", "Nb", "Nb", "Cr", "Cr", "Cr", "Cr", "Cr", "Cr", "Cr", "Cr", "Cr", "Cr", "Cr", "Cr", "Nb", "Nb", "Nb", "Nb", "Cr", "Cr", "Cr", "Cr", "Nb", "Nb", "Nb", "Nb", "Cr", "Cr", "Cr", "Cr", "Cr", "Cr", "Cr", "Cr", "Cr", "Cr", "Cr", "Cr"], "cartesian_positions_angstrom": [[-3.038, 3.054, -14.83], [-7.818, 4.731, -14.833], [-6.887, -0.233, -14.8], [-4.016, 8.033, -14.722], [-4.918, -2.523, -14.418], [-2.048, 5.838, -14.403], [-1.096, 0.746, -14.398], [-5.948, 2.474, -14.324], [-8.795, 1.977, -13.898], [-7.879, -3.078, -13.84], [-4.896, 5.256, -13.794], [-3.975, 0.271, -13.542], [-6.046, -1.418, -12.691], [-2.014, 2.027, -12.636], [-4.466, 2.876, -12.514], [-7.249, -5.498, -12.515], [-5.507, -3.86, -12.497], [-1.6, -0.713, -12.4], [-2.716, 6.991, -12.394], [-6.951, 3.446, -12.381], [-8.325, -0.593, -12.394], [-2.507, 4.518, -12.374], [-3.666, -2.365, -12.162], [-6.245, 1.046, -12.084], [-8.537, 1.624, -11.328], [-5.783, 5.18, -11.159], [-8.068, -3.177, -11.035], [-4.491, -0.426, -10.881], [-4.058, 6.599, -10.546], [-0.842, 0.724, -10.488], [-5.481, -2.721, -10.416], [-5.735, 2.828, -10.398], [-3.244, 1.843, -10.424], [-7.051, -0.6, -10.386], [-1.891, 3.336, -8.491], [-0.015, 0.032, -8.356], [-3.836, 0.055, -8.335], [-3.828, 6.654, -8.219], [-7.624, -0.053, -8.183], [-5.697, -3.308, -8.17], [-5.752, 3.272, -8.128], [-1.886, 7.787, -7.528], [-1.904, 1.158, -7.488], [-7.694, 4.433, -7.494], [-3.786, 4.42, -7.479], [-7.697, -2.273, -7.453], [-3.788, -2.162, -7.452], [-5.736, 1.063, -7.396], [-7.693, -2.221, -5.104], [-1.923, 7.773, -5.104], [-5.77, 1.11, -5.104], [-7.693, 4.442, -5.104], [-1.923, 1.11, -5.104], [-3.846, 4.442, -5.104], [-3.846, -2.221, -5.104], [-5.77, -1.11, -4.318], [-7.693, 2.221, -4.318], [-3.846, 2.221, -4.318], [-5.77, 5.552, -4.318], [-7.693, -4.442, -4.318], [-1.923, 5.552, -4.318], [-1.923, -1.11, -4.318], [-5.77, -1.11, -1.963], [-7.693, 2.221, -1.963], [-3.846, 2.221, -1.963], [-5.77, 5.552, -1.963], [-7.693, -4.442, -1.963], [-1.923, 5.552, -1.963], [-1.923, -1.11, -1.963], [-3.846, 0.0, -1.178], [-5.77, 3.331, -1.178], [-1.923, 3.331, -1.178], [-3.846, 6.662, -1.178], [-5.77, -3.331, -1.178], [-7.693, 0.0, -1.178], [-1.923, 9.993, -1.178], [-3.846, 0.0, 1.178], [-5.77, 3.331, 1.178], [-1.923, 3.331, 1.178], [-3.846, 6.662, 1.178], [-5.77, -3.331, 1.178], [-7.693, 0.0, 1.178], [-1.923, 9.993, 1.178], [-1.923, 1.11, 1.963], [-3.846, 4.442, 1.963], [-7.693, -2.221, 1.963], [-1.923, 7.773, 1.963], [-3.846, -2.221, 1.963], [-5.77, 1.11, 1.963], [-7.693, 4.442, 1.963], [-1.923, 1.11, 4.318], [-3.846, 4.442, 4.318], [-7.693, -2.221, 4.318], [-1.923, 7.773, 4.318], [-3.846, -2.221, 4.318], [-5.77, 1.11, 4.318], [-7.693, 4.442, 4.318], [-7.693, -4.442, 5.104], [-1.923, 5.552, 5.104], [-5.77, -1.11, 5.104], [-7.693, 2.221, 5.104], [-1.923, -1.11, 5.104], [-3.846, 2.221, 5.104], [-5.77, 5.552, 5.104], [-7.721, -4.37, 7.419], [-7.672, 2.265, 7.409], [-5.8, 5.501, 7.447], [-5.833, -1.041, 7.462], [-1.876, -1.127, 7.488], [-1.988, 5.501, 7.493], [-3.787, 2.175, 7.509], [-5.728, -3.253, 8.226], [-7.821, 0.068, 8.253], [-7.628, -6.619, 8.278], [-3.83, -0.084, 8.284], [-5.718, 3.279, 8.331], [-3.929, 6.626, 8.335], [-1.965, 3.342, 8.506], [-7.602, -4.314, 9.956], [-8.342, 0.692, 10.507], [-3.593, -0.849, 10.537], [-4.63, 4.112, 10.56], [-5.015, 6.545, 10.553], [-2.697, 5.799, 10.612], [-6.474, 2.414, 10.585], [-5.62, -2.737, 10.602], [-7.864, -1.831, 10.632], [-8.878, 3.229, 10.624], [-4.129, 1.533, 10.689], [-1.728, 0.713, 10.687], [-2.242, 3.285, 11.576], [-5.987, -0.097, 11.857], [-6.978, 4.883, 11.853], [-3.11, 8.25, 11.872], [-4.088, -2.305, 12.368], [-1.184, 6.007, 12.429], [-0.233, 1.029, 12.464], [-5.077, 2.73, 12.497], [-7.017, -2.923, 12.859], [-4.074, 5.47, 12.864], [-7.923, 2.103, 12.876], [-3.135, 0.505, 12.909], [-1.699, 4.597, 14.247], [-1.225, 2.145, 14.247], [-4.577, -3.704, 14.27], [-7.449, -0.394, 14.277], [-3.589, 2.972, 14.283], [-5.062, -1.216, 14.273], [-6.482, -5.374, 14.28], [-2.643, -2.037, 14.28], [-0.729, -0.384, 14.288], [-2.175, 7.121, 14.293], [-6.02, 3.81, 14.3], [-5.544, 1.272, 14.309], [-7.941, 2.118, 15.723], [-4.094, 5.455, 15.727], [-6.983, -2.88, 15.726], [-3.132, 0.454, 15.738], [-2.174, 3.232, 16.196], [-6.018, -0.106, 16.204], [-3.135, 8.226, 16.202], [-6.982, 4.9, 16.206], [-1.214, 6.006, 16.663], [-5.058, 2.677, 16.674], [-0.251, 1.008, 16.668], [-4.096, -2.323, 16.664], [-2.654, 1.847, 18.133], [-6.502, -1.491, 18.121], [-3.62, 6.836, 18.133], [-7.463, 3.509, 18.132], [-0.74, 3.506, 18.124], [-4.573, 0.175, 18.13], [-1.698, 8.503, 18.128], [-5.531, 5.175, 18.137], [-3.135, 4.341, 18.134], [-6.981, 1.008, 18.126], [-2.172, -0.658, 18.132], [-6.016, -3.988, 18.127], [-1.219, 6.006, 19.58], [-5.055, 2.677, 19.588], [-0.251, 1.014, 19.589], [-4.095, -2.322, 19.589], [-3.133, 0.451, 20.066], [-6.983, -2.874, 20.045], [-4.099, 5.451, 20.085], [-7.946, 2.12, 20.05], [-2.181, 3.233, 20.542], [-6.021, -0.101, 20.506], [-3.142, 8.225, 20.524], [-6.972, 4.898, 20.521], [-3.623, -0.933, 21.984], [-7.458, -4.246, 21.964], [-4.563, 4.08, 22.032], [-8.43, 0.729, 21.937], [-1.703, 0.744, 21.984], [-5.527, -2.608, 21.971], [-2.693, 5.712, 22.011], [-6.498, 2.403, 21.955], [-4.078, 1.548, 21.992], [-7.955, -1.778, 21.948], [-5.042, 6.55, 22.033], [-8.903, 3.236, 21.954]]}, "structure_relaxed_in_r2scan": {"lattice_angstrom": [[-1.923, 9.993, 0.0], [-7.693, -6.662, 0.0], [-0.143, 5.151, 38.179]], "species": ["Nb", "Nb", "Nb", "Nb", "Cr", "Cr", "Cr", "Cr", "Nb", "Nb", "Nb", "Nb", "Si", "Si", "Si", "Si", "Cr", "Si", "Cr", "Cr", "Cr", "Si", "Cr", "Cr", "Si", "Si", "Nb", "Si", "Si", "Si", "Si", "Si", "Nb", "Si", "Si", "Si", "Si", "Si", "Si", "Si", "Si", "Si", "Si", "Si", "Si", "Si", "Si", "Si", "Si", "Si", "Si", "Si", "Si", "Si", "Si", "Si", "Si", "Si", "Si", "Si", "Si", "Si", "Si", "Si", "Si", "Si", "Si", "Si", "Si", "Si", "Si", "Si", "Si", "Si", "Si", "Si", "Si", "Si", "Si", "Si", "Si", "Si", "Si", "Si", "Si", "Si", "Si", "Si", "Si", "Si", "Si", "Si", "Si", "Si", "Si", "Si", "Si", "Si", "Si", "Si", "Si", "Si", "Si", "Si", "Si", "Si", "Si", "Si", "Si", "Si", "Si", "Si", "Si", "Si", "Si", "Si", "Si", "Si", "Nb", "Si", "Si", "Si", "Si", "Si", "Si", "Si", "Si", "Si", "Si", "Si", "Nb", "Nb", "Nb", "Nb", "Cr", "Cr", "Cr", "Cr", "Nb", "Nb", "Nb", "Nb", "Cr", "Cr", "Cr", "Cr", "Cr", "Cr", "Cr", "Cr", "Cr", "Cr", "Cr", "Cr", "Nb", "Nb", "Nb", "Nb", "Cr", "Cr", "Cr", "Cr", "Nb", "Nb", "Nb", "Nb", "Cr", "Cr", "Cr", "Cr", "Cr", "Cr", "Cr", "Cr", "Cr", "Cr", "Cr", "Cr", "Nb", "Nb", "Nb", "Nb", "Cr", "Cr", "Cr", "Cr", "Nb", "Nb", "Nb", "Nb", "Cr", "Cr", "Cr", "Cr", "Cr", "Cr", "Cr", "Cr", "Cr", "Cr", "Cr", "Cr"], "cartesian_positions_angstrom": [[-3.02, 3.052, -14.873], [-7.759, 4.73, -14.83], [-6.897, -0.217, -14.83], [-4.003, 8.048, -14.716], [-4.862, -2.497, -14.425], [-2.032, 5.85, -14.409], [-1.043, 0.725, -14.451], [-5.935, 2.474, -14.333], [-8.786, 2.002, -13.897], [-7.848, -3.081, -13.897], [-4.856, 5.257, -13.823], [-3.981, 0.272, -13.55], [-6.052, -1.404, -12.709], [-1.971, 2.019, -12.692], [-4.422, 2.89, -12.547], [-7.214, -5.451, -12.507], [-5.469, -3.79, -12.552], [-1.608, -0.66, -12.36], [-2.677, 7.021, -12.357], [-6.925, 3.41, -12.456], [-8.307, -0.619, -12.425], [-2.483, 4.484, -12.409], [-3.66, -2.365, -12.13], [-6.182, 1.026, -12.081], [-8.445, 1.563, -11.35], [-5.724, 5.135, -11.273], [-8.053, -3.191, -11.046], [-4.506, -0.441, -10.841], [-4.036, 6.556, -10.538], [-0.797, 0.754, -10.505], [-5.467, -2.728, -10.427], [-5.658, 2.852, -10.384], [-3.231, 1.813, -10.556], [-7.07, -0.641, -10.396], [-1.925, 3.313, -8.485], [-0.027, 0.036, -8.341], [-3.848, 0.068, -8.348], [-3.854, 6.642, -8.215], [-7.642, -0.056, -8.187], [-5.718, -3.307, -8.163], [-5.79, 3.285, -8.123], [-1.906, 7.783, -7.531], [-1.924, 1.154, -7.479], [-7.716, 4.435, -7.477], [-3.806, 4.401, -7.473], [-7.726, -2.283, -7.458], [-3.802, -2.151, -7.454], [-5.75, 1.068, -7.4], [-7.693, -2.221, -5.104], [-1.923, 7.773, -5.104], [-5.77, 1.11, -5.104], [-7.693, 4.442, -5.104], [-1.923, 1.11, -5.104], [-3.846, 4.442, -5.104], [-3.846, -2.221, -5.104], [-5.77, -1.11, -4.318], [-7.693, 2.221, -4.318], [-3.846, 2.221, -4.318], [-5.77, 5.552, -4.318], [-7.693, -4.442, -4.318], [-1.923, 5.552, -4.318], [-1.923, -1.11, -4.318], [-5.77, -1.11, -1.963], [-7.693, 2.221, -1.963], [-3.846, 2.221, -1.963], [-5.77, 5.552, -1.963], [-7.693, -4.442, -1.963], [-1.923, 5.552, -1.963], [-1.923, -1.11, -1.963], [-3.846, 0.0, -1.178], [-5.77, 3.331, -1.178], [-1.923, 3.331, -1.178], [-3.846, 6.662, -1.178], [-5.77, -3.331, -1.178], [-7.693, 0.0, -1.178], [-1.923, 9.993, -1.178], [-3.846, 0.0, 1.178], [-5.77, 3.331, 1.178], [-1.923, 3.331, 1.178], [-3.846, 6.662, 1.178], [-5.77, -3.331, 1.178], [-7.693, 0.0, 1.178], [-1.923, 9.993, 1.178], [-1.923, 1.11, 1.963], [-3.846, 4.442, 1.963], [-7.693, -2.221, 1.963], [-1.923, 7.773, 1.963], [-3.846, -2.221, 1.963], [-5.77, 1.11, 1.963], [-7.693, 4.442, 1.963], [-1.923, 1.11, 4.318], [-3.846, 4.442, 4.318], [-7.693, -2.221, 4.318], [-1.923, 7.773, 4.318], [-3.846, -2.221, 4.318], [-5.77, 1.11, 4.318], [-7.693, 4.442, 4.318], [-7.693, -4.442, 5.104], [-1.923, 5.552, 5.104], [-5.77, -1.11, 5.104], [-7.693, 2.221, 5.104], [-1.923, -1.11, 5.104], [-3.846, 2.221, 5.104], [-5.77, 5.552, 5.104], [-7.736, -4.337, 7.434], [-7.65, 2.293, 7.421], [-5.797, 5.531, 7.44], [-5.812, -1.007, 7.479], [-1.875, -1.118, 7.499], [-1.97, 5.51, 7.474], [-3.764, 2.214, 7.484], [-5.728, -3.227, 8.234], [-7.817, 0.081, 8.261], [-7.632, -6.601, 8.289], [-3.81, -0.029, 8.329], [-5.676, 3.321, 8.336], [-3.903, 6.627, 8.346], [-1.988, 3.39, 8.552], [-7.6, -4.306, 9.975], [-8.335, 0.7, 10.516], [-3.591, -0.926, 10.575], [-4.706, 4.101, 10.524], [-5.036, 6.553, 10.577], [-2.68, 5.803, 10.604], [-6.517, 2.362, 10.61], [-5.58, -2.738, 10.607], [-7.822, -1.811, 10.634], [-8.819, 3.225, 10.618], [-4.156, 1.499, 10.645], [-1.719, 0.68, 10.665], [-2.289, 3.286, 11.416], [-5.979, -0.156, 11.89], [-6.94, 4.862, 11.918], [-3.088, 8.237, 11.875], [-4.106, -2.352, 12.513], [-1.158, 5.987, 12.488], [-0.239, 1.012, 12.49], [-5.08, 2.726, 12.542], [-7.035, -2.99, 12.846], [-4.052, 5.47, 12.855], [-7.933, 2.074, 12.941], [-3.15, 0.492, 12.884], [-1.687, 4.572, 14.237], [-1.231, 2.11, 14.237], [-4.574, -3.733, 14.294], [-7.456, -0.429, 14.273], [-3.588, 2.955, 14.278], [-5.073, -1.235, 14.279], [-6.504, -5.407, 14.288], [-2.643, -2.047, 14.286], [-0.742, -0.401, 14.28], [-2.17, 7.09, 14.29], [-6.016, 3.791, 14.306], [-5.55, 1.267, 14.298], [-7.949, 2.095, 15.74], [-4.081, 5.424, 15.725], [-6.999, -2.901, 15.72], [-3.135, 0.449, 15.735], [-2.179, 3.209, 16.176], [-6.02, -0.123, 16.195], [-3.139, 8.205, 16.178], [-6.982, 4.88, 16.201], [-1.21, 5.984, 16.673], [-5.063, 2.658, 16.682], [-0.256, 0.992, 16.668], [-4.101, -2.343, 16.647], [-2.658, 1.825, 18.116], [-6.506, -1.514, 18.105], [-3.614, 6.821, 18.109], [-7.464, 3.491, 18.105], [-0.751, 3.49, 18.106], [-4.574, 0.158, 18.106], [-1.697, 8.488, 18.1], [-5.53, 5.154, 18.119], [-3.136, 4.325, 18.114], [-6.986, 0.989, 18.108], [-2.176, -0.677, 18.102], [-6.021, -4.008, 18.104], [-1.21, 5.982, 19.549], [-5.059, 2.663, 19.548], [-0.259, 0.988, 19.534], [-4.095, -2.339, 19.524], [-3.14, 0.435, 20.026], [-6.987, -2.9, 20.001], [-4.1, 5.438, 20.041], [-7.941, 2.097, 20.02], [-2.185, 3.209, 20.523], [-6.009, -0.119, 20.48], [-3.13, 8.201, 20.469], [-6.972, 4.89, 20.472], [-3.608, -0.967, 21.903], [-7.468, -4.286, 21.921], [-4.568, 4.085, 21.981], [-8.434, 0.716, 21.89], [-1.72, 0.71, 21.924], [-5.523, -2.623, 21.919], [-2.703, 5.7, 21.964], [-6.503, 2.398, 21.904], [-4.09, 1.533, 21.958], [-7.953, -1.816, 21.906], [-5.061, 6.554, 21.968], [-8.918, 3.231, 21.89]]}}, {"contact_face": "(100)", "contact_strains_percent": [0.1, -3.6], "area_angstrom2": 115.3, "formula": "Cr76Nb38Si144", "electron_barrier_eV": 0.34, "hole_barrier_eV": 0.78, "interface_energy_J_per_m2": 0.39, "k_mesh": [4, 2, 1], "largest_force_eV_per_angstrom": 0.087, "relaxation_settled": true, "thickest_mixed_layer_angstrom": 2.4, "contact_atoms": 114, "contact_atoms_over_3.6_angstrom_from_the_semiconductors": 60, "structure_from_the_learned_potential": {"lattice_angstrom": [[0.0, 6.662, 0.0], [-17.309, -3.331, 0.0], [-8.104, 0.134, 37.331]], "species": ["Nb", "Nb", "Nb", "Nb", "Nb", "Cr", "Cr", "Cr", "Cr", "Cr", "Cr", "Cr", "Cr", "Cr", "Cr", "Nb", "Nb", "Nb", "Nb", "Nb", "Si", "Si", "Si", "Cr", "Cr", "Cr", "Cr", "Cr", "Cr", "Si", "Cr", "Cr", "Si", "Si", "Si", "Si", "Si", "Si", "Si", "Si", "Nb", "Si", "Si", "Si", "Si", "Si", "Si", "Si", "Si", "Si", "Si", "Si", "Si", "Si", "Si", "Si", "Si", "Si", "Si", "Si", "Si", "Si", "Si", "Si", "Si", "Si", "Si", "Si", "Si", "Si", "Si", "Si", "Si", "Si", "Si", "Si", "Si", "Si", "Si", "Si", "Si", "Si", "Si", "Si", "Si", "Si", "Si", "Si", "Si", "Si", "Si", "Si", "Si", "Si", "Si", "Si", "Si", "Si", "Si", "Si", "Si", "Si", "Si", "Si", "Si", "Si", "Si", "Si", "Si", "Si", "Si", "Si", "Si", "Si", "Si", "Si", "Si", "Si", "Si", "Si", "Si", "Si", "Si", "Si", "Si", "Si", "Si", "Si", "Si", "Si", "Si", "Si", "Si", "Si", "Si", "Si", "Si", "Si", "Si", "Si", "Si", "Si", "Si", "Si", "Si", "Si", "Si", "Si", "Si", "Si", "Si", "Si", "Si", "Si", "Si", "Nb", "Nb", "Si", "Si", "Si", "Si", "Si", "Si", "Si", "Si", "Si", "Si", "Si", "Si", "Si", "Si", "Si", "Cr", "Cr", "Cr", "Si", "Cr", "Cr", "Cr", "Cr", "Cr", "Si", "Si", "Nb", "Nb", "Nb", "Nb", "Nb", "Cr", "Cr", "Cr", "Cr", "Cr", "Cr", "Cr", "Cr", "Cr", "Cr", "Nb", "Nb", "Nb", "Nb", "Nb", "Cr", "Cr", "Cr", "Cr", "Cr", "Cr", "Cr", "Cr", "Cr", "Cr", "Nb", "Nb", "Nb", "Nb", "Nb", "Cr", "Cr", "Cr", "Cr", "Cr", "Cr", "Cr", "Cr", "Cr", "Cr", "Nb", "Nb", "Nb", "Nb", "Nb", "Cr", "Cr", "Cr", "Cr", "Cr", "Cr", "Cr", "Cr", "Cr", "Cr", "Nb", "Nb", "Nb", "Nb", "Nb", "Cr", "Cr", "Cr", "Cr", "Cr", "Cr", "Cr", "Cr", "Cr", "Cr"], "cartesian_positions_angstrom": [[-8.564, 4.965, -15.138], [-1.614, 4.967, -15.125], [-15.558, -1.667, -15.104], [-5.113, 1.637, -15.106], [-12.059, 1.646, -15.115], [-2.525, 0.793, -14.314], [-12.954, 4.142, -14.319], [-0.837, 2.501, -14.292], [-11.232, -0.868, -14.305], [-14.661, 2.524, -14.286], [-7.674, 2.532, -14.251], [-4.236, 5.753, -14.256], [-6.009, 4.1, -14.246], [-9.437, 0.899, -14.25], [-16.384, 0.824, -14.203], [-13.856, -0.01, -13.384], [-6.866, -0.033, -13.328], [-3.328, 3.317, -13.308], [-17.236, 3.253, -13.3], [-10.303, 3.268, -13.224], [-9.387, -0.942, -12.782], [-16.548, -1.097, -12.63], [-2.36, 5.703, -12.651], [-12.952, 2.559, -12.577], [-4.28, 0.625, -12.536], [-11.204, 0.67, -12.52], [-5.899, 2.466, -12.475], [-14.587, -2.351, -12.231], [-0.48, 4.215, -12.177], [-12.196, -1.679, -12.137], [-7.706, 4.219, -12.069], [-1.766, 1.514, -12.073], [-5.214, 5.005, -12.068], [-8.379, 1.777, -12.053], [-15.344, 1.909, -12.014], [-4.047, 2.363, -10.927], [-11.28, 2.402, -10.868], [-15.648, -0.106, -10.738], [-0.725, 6.334, -10.718], [-8.074, -0.252, -10.684], [-13.035, 0.509, -10.644], [-1.93, 3.366, -10.534], [-9.503, 3.947, -10.505], [-10.562, -0.534, -10.488], [-3.175, 0.159, -10.469], [-6.138, 3.62, -10.388], [-13.699, 3.22, -10.397], [-0.042, 6.621, -8.396], [-15.413, -0.054, -8.348], [-7.67, 0.02, -8.334], [-11.506, -0.028, -8.292], [-9.583, 3.365, -8.225], [-3.779, 0.016, -8.215], [-1.907, 3.351, -8.2], [-5.789, 3.397, -8.127], [-13.486, 3.326, -8.117], [-13.476, 1.062, -7.504], [-5.747, 1.122, -7.508], [-9.591, 1.124, -7.493], [-15.453, -2.25, -7.491], [-17.284, 1.129, -7.475], [-1.871, 1.12, -7.448], [-11.525, 4.437, -7.438], [-3.818, 4.464, -7.438], [-7.706, 4.508, -7.413], [-7.693, 4.442, -5.104], [-3.846, 4.442, -5.104], [-5.77, 1.11, -5.104], [0.0, 4.442, -5.104], [-1.923, 1.11, -5.104], [-13.462, 1.11, -5.104], [-15.386, -2.221, -5.104], [-9.616, 1.11, -5.104], [-11.539, 4.442, -5.104], [-5.77, 5.552, -4.318], [-1.923, 5.552, -4.318], [-3.846, 2.221, -4.318], [-15.386, 2.221, -4.318], [0.0, 2.221, -4.318], [-11.539, 2.221, -4.318], [-13.462, -1.11, -4.318], [-7.693, 2.221, -4.318], [-9.616, -1.11, -4.318], [-5.77, 5.552, -1.963], [-1.923, 5.552, -1.963], [-3.846, 2.221, -1.963], [-15.386, 2.221, -1.963], [0.0, 2.221, -1.963], [-11.539, 2.221, -1.963], [-13.462, -1.11, -1.963], [-7.693, 2.221, -1.963], [-9.616, -1.11, -1.963], [-3.846, 0.0, -1.178], [0.0, 6.662, -1.178], [-1.923, 3.331, -1.178], [-13.462, 3.331, -1.178], [-15.386, 0.0, -1.178], [-9.616, 3.331, -1.178], [-11.539, 0.0, -1.178], [-5.77, 3.331, -1.178], [-7.693, 0.0, -1.178], [-3.846, 0.0, 1.178], [0.0, 6.662, 1.178], [-1.923, 3.331, 1.178], [-13.462, 3.331, 1.178], [-15.386, 0.0, 1.178], [-9.616, 3.331, 1.178], [-11.539, 0.0, 1.178], [-5.77, 3.331, 1.178], [-7.693, 0.0, 1.178], [-1.923, 1.11, 1.963], [-15.386, -2.221, 1.963], [0.0, 4.442, 1.963], [-11.539, 4.442, 1.963], [-13.462, 1.11, 1.963], [-7.693, 4.442, 1.963], [-9.616, 1.11, 1.963], [-3.846, 4.442, 1.963], [-5.77, 1.11, 1.963], [-1.923, 1.11, 4.318], [-15.386, -2.221, 4.318], [0.0, 4.442, 4.318], [-11.539, 4.442, 4.318], [-13.462, 1.11, 4.318], [-7.693, 4.442, 4.318], [-9.616, 1.11, 4.318], [-3.846, 4.442, 4.318], [-5.77, 1.11, 4.318], [0.0, 2.221, 5.104], [-13.462, -1.11, 5.104], [-15.386, 2.221, 5.104], [-9.616, -1.11, 5.104], [-11.539, 2.221, 5.104], [-5.77, 5.552, 5.104], [-7.693, 2.221, 5.104], [-1.923, 5.552, 5.104], [-3.846, 2.221, 5.104], [-1.963, 5.483, 7.413], [-5.789, -1.102, 7.416], [-13.502, -1.094, 7.437], [-15.388, 2.236, 7.437], [-7.697, 2.25, 7.493], [-9.698, -1.156, 7.481], [-11.525, 2.252, 7.494], [-0.027, 2.236, 7.505], [-3.781, 2.184, 7.532], [-0.063, 6.624, 8.116], [-7.771, -0.031, 8.176], [-5.718, 3.342, 8.174], [-13.476, 3.356, 8.221], [-15.395, 0.028, 8.214], [-3.845, -0.077, 8.267], [-11.657, 0.057, 8.31], [-1.896, 3.35, 8.414], [-9.599, 3.307, 8.419], [-10.002, -0.259, 10.318], [-7.832, 1.742, 10.314], [-0.431, 6.441, 10.372], [-7.338, -0.854, 10.391], [-5.483, 3.993, 10.388], [-14.778, -0.054, 10.468], [-13.679, 3.264, 10.554], [-3.767, -0.658, 10.562], [-12.449, 0.712, 10.742], [-9.071, 3.972, 10.779], [-1.876, 3.772, 10.795], [-5.463, 0.946, 10.865], [-15.736, -2.276, 10.903], [-9.894, 1.83, 12.022], [-13.067, -1.601, 12.083], [-16.796, 1.79, 12.091], [-2.824, 1.82, 12.086], [-1.979, 5.988, 12.152], [-3.794, 4.226, 12.235], [-12.33, 2.65, 12.352], [-6.311, 5.057, 12.4], [-5.464, 2.707, 12.4], [-8.75, -0.698, 12.41], [-0.274, 1.016, 12.435], [-10.675, 4.269, 12.479], [-15.839, -0.524, 12.526], [-14.019, 1.063, 12.731], [-7.068, 1.011, 12.781], [-11.484, 0.112, 13.234], [-4.54, 0.113, 13.28], [-14.939, 3.48, 13.31], [-8.084, 3.402, 13.347], [-1.135, 3.482, 13.349], [-0.294, 6.037, 14.237], [-1.985, 0.952, 14.235], [-14.093, -0.752, 14.25], [-3.715, 2.629, 14.254], [-10.645, 2.606, 14.268], [-8.951, 0.937, 14.284], [-12.349, 4.256, 14.289], [-15.854, 1.023, 14.292], [-5.382, 4.232, 14.377], [-7.202, -0.736, 14.409], [-2.832, 5.12, 15.029], [-9.786, -1.545, 15.099], [-16.702, -1.521, 15.112], [-13.209, 1.774, 15.139], [-6.292, 1.78, 15.169], [-12.357, -0.707, 16.011], [-8.911, 2.624, 16.039], [-1.973, 2.644, 16.017], [-15.824, 2.639, 16.016], [-5.411, -0.717, 16.036], [-10.652, 0.935, 16.017], [-7.192, 4.261, 16.059], [-0.268, 4.308, 16.014], [-14.105, -2.388, 16.015], [-3.696, 0.938, 15.996], [-8.051, 0.125, 16.921], [-4.549, 3.44, 16.909], [-14.963, 0.124, 16.885], [-11.505, 3.448, 16.902], [-1.122, 0.13, 16.879], [-12.37, 0.948, 17.787], [-8.917, 4.287, 17.79], [-1.975, 4.296, 17.774], [-15.833, -2.381, 17.771], [-5.433, 0.941, 17.781], [-10.64, -0.72, 17.787], [-7.167, 2.614, 17.795], [-0.25, 2.62, 17.784], [-14.091, 2.613, 17.787], [-3.697, -0.725, 17.77], [-9.78, 1.784, 18.674], [-6.303, 5.114, 18.675], [-16.695, 1.786, 18.666], [-13.238, -1.545, 18.664], [-2.837, 1.781, 18.661], [-12.369, 2.617, 19.563], [-8.902, -0.719, 19.558], [-1.982, 5.948, 19.55], [-15.83, -0.719, 19.543], [-5.444, 2.607, 19.55], [-10.633, 4.286, 19.552], [-7.175, 0.959, 19.551], [-0.242, 0.947, 19.549], [-14.097, 0.948, 19.552], [-3.701, 4.278, 19.55], [-8.035, 3.449, 20.434], [-4.587, 0.113, 20.427], [-14.956, 3.442, 20.435], [-11.502, 0.106, 20.438], [-1.103, 3.447, 20.443], [-12.356, -2.382, 21.315], [-8.898, 0.933, 21.304], [-1.959, 0.929, 21.305], [-15.813, 0.941, 21.31], [-5.456, 4.275, 21.296], [-10.647, 2.624, 21.316], [-7.162, -0.704, 21.315], [-0.246, 5.953, 21.331], [-14.106, -0.72, 21.323], [-3.736, 2.612, 21.293]]}, "structure_relaxed_in_r2scan": {"lattice_angstrom": [[0.0, 6.662, 0.0], [-17.309, -3.331, 0.0], [-8.102, 0.136, 37.336]], "species": ["Nb", "Nb", "Nb", "Nb", "Nb", "Cr", "Cr", "Cr", "Cr", "Cr", "Cr", "Cr", "Cr", "Cr", "Cr", "Nb", "Nb", "Nb", "Nb", "Nb", "Si", "Si", "Si", "Cr", "Cr", "Cr", "Cr", "Cr", "Cr", "Si", "Cr", "Cr", "Si", "Si", "Si", "Si", "Si", "Si", "Si", "Si", "Nb", "Si", "Si", "Si", "Si", "Si", "Si", "Si", "Si", "Si", "Si", "Si", "Si", "Si", "Si", "Si", "Si", "Si", "Si", "Si", "Si", "Si", "Si", "Si", "Si", "Si", "Si", "Si", "Si", "Si", "Si", "Si", "Si", "Si", "Si", "Si", "Si", "Si", "Si", "Si", "Si", "Si", "Si", "Si", "Si", "Si", "Si", "Si", "Si", "Si", "Si", "Si", "Si", "Si", "Si", "Si", "Si", "Si", "Si", "Si", "Si", "Si", "Si", "Si", "Si", "Si", "Si", "Si", "Si", "Si", "Si", "Si", "Si", "Si", "Si", "Si", "Si", "Si", "Si", "Si", "Si", "Si", "Si", "Si", "Si", "Si", "Si", "Si", "Si", "Si", "Si", "Si", "Si", "Si", "Si", "Si", "Si", "Si", "Si", "Si", "Si", "Si", "Si", "Si", "Si", "Si", "Si", "Si", "Si", "Si", "Si", "Si", "Si", "Si", "Si", "Nb", "Nb", "Si", "Si", "Si", "Si", "Si", "Si", "Si", "Si", "Si", "Si", "Si", "Si", "Si", "Si", "Si", "Cr", "Cr", "Cr", "Si", "Cr", "Cr", "Cr", "Cr", "Cr", "Si", "Si", "Nb", "Nb", "Nb", "Nb", "Nb", "Cr", "Cr", "Cr", "Cr", "Cr", "Cr", "Cr", "Cr", "Cr", "Cr", "Nb", "Nb", "Nb", "Nb", "Nb", "Cr", "Cr", "Cr", "Cr", "Cr", "Cr", "Cr", "Cr", "Cr", "Cr", "Nb", "Nb", "Nb", "Nb", "Nb", "Cr", "Cr", "Cr", "Cr", "Cr", "Cr", "Cr", "Cr", "Cr", "Cr", "Nb", "Nb", "Nb", "Nb", "Nb", "Cr", "Cr", "Cr", "Cr", "Cr", "Cr", "Cr", "Cr", "Cr", "Cr", "Nb", "Nb", "Nb", "Nb", "Nb", "Cr", "Cr", "Cr", "Cr", "Cr", "Cr", "Cr", "Cr", "Cr", "Cr"], "cartesian_positions_angstrom": [[-8.555, 4.959, -15.138], [-1.638, 4.984, -15.119], [-15.533, -1.657, -15.11], [-5.126, 1.648, -15.104], [-12.04, 1.663, -15.135], [-2.545, 0.843, -14.276], [-12.96, 4.141, -14.321], [-0.833, 2.512, -14.338], [-11.223, -0.899, -14.31], [-14.635, 2.544, -14.246], [-7.694, 2.541, -14.258], [-4.246, 5.746, -14.234], [-6.021, 4.068, -14.199], [-9.468, 0.923, -14.256], [-16.366, 0.884, -14.194], [-13.836, 0.041, -13.421], [-6.908, -0.023, -13.359], [-3.351, 3.321, -13.306], [-17.224, 3.271, -13.285], [-10.321, 3.293, -13.194], [-9.391, -0.919, -12.789], [-16.532, -1.042, -12.666], [-2.351, 5.715, -12.656], [-12.908, 2.498, -12.584], [-4.298, 0.594, -12.524], [-11.191, 0.66, -12.52], [-5.881, 2.422, -12.506], [-14.641, -2.353, -12.259], [-0.508, 4.216, -12.16], [-12.251, -1.669, -12.144], [-7.762, 4.205, -12.081], [-1.782, 1.537, -12.098], [-5.29, 5.078, -12.006], [-8.402, 1.769, -12.063], [-15.329, 1.918, -11.948], [-4.038, 2.332, -10.906], [-11.303, 2.341, -10.836], [-15.634, -0.156, -10.733], [-0.718, 6.335, -10.724], [-8.052, -0.298, -10.698], [-13.062, 0.47, -10.612], [-1.938, 3.372, -10.533], [-9.578, 3.937, -10.506], [-10.584, -0.538, -10.476], [-3.17, 0.141, -10.469], [-6.137, 3.616, -10.416], [-13.781, 3.151, -10.427], [-0.03, 6.622, -8.393], [-15.423, -0.038, -8.336], [-7.662, 0.005, -8.333], [-11.5, -0.003, -8.286], [-9.581, 3.364, -8.22], [-3.787, 0.026, -8.214], [-1.908, 3.338, -8.202], [-5.778, 3.385, -8.147], [-13.483, 3.343, -8.15], [-13.48, 1.081, -7.503], [-5.753, 1.115, -7.498], [-9.573, 1.118, -7.486], [-15.449, -2.238, -7.484], [-17.297, 1.127, -7.466], [-1.869, 1.104, -7.445], [-11.52, 4.447, -7.445], [-3.818, 4.465, -7.443], [-7.697, 4.494, -7.41], [-7.693, 4.442, -5.104], [-3.846, 4.442, -5.104], [-5.77, 1.11, -5.104], [0.0, 4.442, -5.104], [-1.923, 1.11, -5.104], [-13.462, 1.11, -5.104], [-15.386, -2.221, -5.104], [-9.616, 1.11, -5.104], [-11.539, 4.442, -5.104], [-5.77, 5.552, -4.318], [-1.923, 5.552, -4.318], [-3.846, 2.221, -4.318], [-15.386, 2.221, -4.318], [0.0, 2.221, -4.318], [-11.539, 2.221, -4.318], [-13.462, -1.11, -4.318], [-7.693, 2.221, -4.318], [-9.616, -1.11, -4.318], [-5.77, 5.552, -1.963], [-1.923, 5.552, -1.963], [-3.846, 2.221, -1.963], [-15.386, 2.221, -1.963], [0.0, 2.221, -1.963], [-11.539, 2.221, -1.963], [-13.462, -1.11, -1.963], [-7.693, 2.221, -1.963], [-9.616, -1.11, -1.963], [-3.846, 0.0, -1.178], [0.0, 6.662, -1.178], [-1.923, 3.331, -1.178], [-13.462, 3.331, -1.178], [-15.386, 0.0, -1.178], [-9.616, 3.331, -1.178], [-11.539, 0.0, -1.178], [-5.77, 3.331, -1.178], [-7.693, 0.0, -1.178], [-3.846, 0.0, 1.178], [0.0, 6.662, 1.178], [-1.923, 3.331, 1.178], [-13.462, 3.331, 1.178], [-15.386, 0.0, 1.178], [-9.616, 3.331, 1.178], [-11.539, 0.0, 1.178], [-5.77, 3.331, 1.178], [-7.693, 0.0, 1.178], [-1.923, 1.11, 1.963], [-15.386, -2.221, 1.963], [0.0, 4.442, 1.963], [-11.539, 4.442, 1.963], [-13.462, 1.11, 1.963], [-7.693, 4.442, 1.963], [-9.616, 1.11, 1.963], [-3.846, 4.442, 1.963], [-5.77, 1.11, 1.963], [-1.923, 1.11, 4.318], [-15.386, -2.221, 4.318], [0.0, 4.442, 4.318], [-11.539, 4.442, 4.318], [-13.462, 1.11, 4.318], [-7.693, 4.442, 4.318], [-9.616, 1.11, 4.318], [-3.846, 4.442, 4.318], [-5.77, 1.11, 4.318], [0.0, 2.221, 5.104], [-13.462, -1.11, 5.104], [-15.386, 2.221, 5.104], [-9.616, -1.11, 5.104], [-11.539, 2.221, 5.104], [-5.77, 5.552, 5.104], [-7.693, 2.221, 5.104], [-1.923, 5.552, 5.104], [-3.846, 2.221, 5.104], [-1.968, 5.472, 7.414], [-5.807, -1.121, 7.42], [-13.494, -1.128, 7.436], [-15.382, 2.207, 7.438], [-7.707, 2.217, 7.468], [-9.701, -1.201, 7.488], [-11.512, 2.219, 7.477], [-0.028, 2.22, 7.513], [-3.788, 2.17, 7.524], [-0.055, 6.602, 8.133], [-7.791, -0.032, 8.179], [-5.727, 3.307, 8.184], [-13.466, 3.317, 8.213], [-15.383, -0.004, 8.224], [-3.855, -0.093, 8.28], [-11.64, 0.019, 8.28], [-1.907, 3.336, 8.43], [-9.598, 3.255, 8.431], [-10.016, -0.274, 10.348], [-7.863, 1.737, 10.341], [-0.466, 6.427, 10.393], [-7.343, -0.85, 10.408], [-5.505, 4.003, 10.39], [-14.717, -0.14, 10.463], [-13.709, 3.346, 10.545], [-3.821, -0.644, 10.592], [-12.453, 0.712, 10.774], [-9.088, 3.987, 10.787], [-1.909, 3.761, 10.838], [-5.481, 0.986, 10.881], [-15.766, -2.277, 10.926], [-9.901, 1.852, 12.023], [-13.057, -1.584, 12.064], [-16.796, 1.741, 12.058], [-2.819, 1.827, 12.081], [-1.998, 5.983, 12.157], [-3.806, 4.236, 12.256], [-12.352, 2.656, 12.324], [-6.338, 5.082, 12.42], [-5.512, 2.762, 12.412], [-8.729, -0.674, 12.419], [-0.299, 1.056, 12.442], [-10.652, 4.298, 12.539], [-15.824, -0.519, 12.55], [-14.016, 1.067, 12.739], [-7.08, 1.035, 12.789], [-11.488, 0.129, 13.257], [-4.545, 0.13, 13.274], [-14.939, 3.488, 13.337], [-8.107, 3.436, 13.366], [-1.136, 3.505, 13.387], [-0.326, 6.067, 14.203], [-1.991, 0.972, 14.232], [-14.116, -0.761, 14.255], [-3.73, 2.644, 14.246], [-10.656, 2.605, 14.256], [-8.978, 0.974, 14.327], [-12.331, 4.265, 14.276], [-15.852, 1.067, 14.315], [-5.368, 4.265, 14.401], [-7.208, -0.712, 14.442], [-2.833, 5.134, 15.052], [-9.784, -1.542, 15.139], [-16.71, -1.527, 15.121], [-13.187, 1.764, 15.141], [-6.308, 1.811, 15.172], [-12.354, -0.711, 16.024], [-8.914, 2.641, 16.063], [-1.988, 2.659, 16.022], [-15.831, 2.634, 16.005], [-5.407, -0.687, 16.045], [-10.641, 0.944, 16.042], [-7.189, 4.286, 16.081], [-0.254, 4.312, 16.008], [-14.076, -2.37, 15.999], [-3.688, 0.971, 16.0], [-8.053, 0.135, 16.941], [-4.556, 3.454, 16.916], [-14.961, 0.135, 16.891], [-11.494, 3.456, 16.92], [-1.112, 0.144, 16.892], [-12.354, 0.953, 17.803], [-8.916, 4.294, 17.819], [-1.965, 4.295, 17.763], [-15.818, -2.379, 17.766], [-5.43, 0.967, 17.784], [-10.637, -0.71, 17.814], [-7.154, 2.637, 17.81], [-0.23, 2.618, 17.797], [-14.081, 2.632, 17.781], [-3.702, -0.711, 17.757], [-9.766, 1.788, 18.704], [-6.298, 5.141, 18.676], [-16.683, 1.791, 18.665], [-13.234, -1.538, 18.677], [-2.833, 1.791, 18.669], [-12.349, 2.624, 19.577], [-8.893, -0.696, 19.586], [-1.971, 5.954, 19.542], [-15.81, -0.706, 19.561], [-5.441, 2.634, 19.559], [-10.633, 4.291, 19.579], [-7.168, 0.97, 19.582], [-0.238, 0.948, 19.553], [-14.085, 0.953, 19.556], [-3.682, 4.3, 19.549], [-8.019, 3.469, 20.451], [-4.568, 0.133, 20.428], [-14.944, 3.449, 20.425], [-11.508, 0.11, 20.478], [-1.1, 3.457, 20.451], [-12.37, -2.377, 21.334], [-8.899, 0.954, 21.337], [-1.957, 0.939, 21.304], [-15.805, 0.943, 21.317], [-5.441, 4.305, 21.304], [-10.634, 2.634, 21.333], [-7.147, -0.696, 21.33], [-0.228, 5.956, 21.342], [-14.094, -0.72, 21.344], [-3.73, 2.629, 21.302]]}}, {"contact_face": "(111)", "contact_strains_percent": [4.1, 4.1], "area_angstrom2": 89.7, "formula": "Cr52Nb34Si107", "electron_barrier_eV": 0.43, "hole_barrier_eV": 0.69, "interface_energy_J_per_m2": 0.22, "rough_electron_barriers_at_the_semiconductors_upper_and_lower_faces_from_the_field_in_its_middle_eV": [0.35, 0.5], "depth_of_the_deepest_atom_whose_bonding_differs_from_the_bulks_angstrom": 4.0, "k_mesh": [4, 4, 1], "largest_force_eV_per_angstrom": 0.096, "relaxation_settled": true, "thickest_mixed_layer_angstrom": 2.3, "contact_atoms": 86, "contact_atoms_over_3.6_angstrom_from_the_semiconductors": 57, "structure_from_the_learned_potential": {"lattice_angstrom": [[-1.923, 9.993, 0.0], [-7.693, -6.662, 0.0], [2.922, -0.827, 36.283]], "species": ["Cr", "Cr", "Cr", "Cr", "Cr", "Cr", "Cr", "Cr", "Cr", "Cr", "Cr", "Cr", "Nb", "Nb", "Nb", "Nb", "Cr", "Cr", "Si", "Cr", "Nb", "Nb", "Nb", "Nb", "Si", "Si", "Si", "Si", "Si", "Si", "Si", "Si", "Si", "Si", "Si", "Cr", "Si", "Si", "Si", "Si", "Si", "Si", "Si", "Si", "Si", "Si", "Si", "Si", "Si", "Si", "Si", "Si", "Si", "Si", "Si", "Si", "Si", "Si", "Si", "Si", "Si", "Si", "Si", "Si", "Si", "Si", "Si", "Si", "Si", "Si", "Si", "Si", "Si", "Si", "Si", "Si", "Si", "Si", "Si", "Si", "Si", "Si", "Si", "Si", "Si", "Si", "Si", "Si", "Si", "Si", "Si", "Si", "Si", "Si", "Si", "Si", "Si", "Si", "Si", "Si", "Si", "Si", "Si", "Si", "Si", "Si", "Si", "Si", "Si", "Si", "Si", "Si", "Si", "Si", "Si", "Si", "Si", "Si", "Si", "Si", "Nb", "Nb", "Si", "Si", "Si", "Si", "Si", "Si", "Si", "Si", "Si", "Si", "Si", "Nb", "Nb", "Nb", "Nb", "Cr", "Cr", "Cr", "Cr", "Nb", "Nb", "Nb", "Nb", "Cr", "Cr", "Cr", "Cr", "Cr", "Cr", "Cr", "Cr", "Cr", "Cr", "Cr", "Cr", "Nb", "Nb", "Nb", "Nb", "Cr", "Cr", "Cr", "Cr", "Nb", "Nb", "Nb", "Nb", "Cr", "Cr", "Cr", "Cr", "Cr", "Cr", "Cr", "Cr", "Cr", "Cr", "Cr", "Cr", "Nb", "Nb", "Nb", "Nb", "Cr", "Cr", "Cr", "Cr", "Nb", "Nb", "Nb", "Nb"], "cartesian_positions_angstrom": [[-6.956, -0.91, -14.253], [-7.894, 4.069, -14.25], [-6.455, -3.449, -14.244], [-3.568, 4.876, -14.248], [-4.07, 7.414, -14.248], [-0.682, 1.563, -14.227], [-1.61, 6.566, -14.228], [-7.411, 1.545, -14.227], [-5.464, 3.217, -14.22], [-2.626, -0.129, -14.215], [-3.083, 2.375, -14.211], [-4.573, -1.782, -14.207], [-1.13, 4.086, -12.828], [-2.098, 9.062, -12.833], [-5.977, 5.751, -12.79], [-5.044, 0.651, -12.792], [-3.069, 6.3, -12.446], [-6.883, 2.956, -12.406], [-6.206, -2.051, -12.34], [-2.118, 1.27, -12.31], [-6.883, -4.804, -11.81], [-4.01, 3.49, -11.824], [-3.134, -1.546, -11.764], [-7.876, 0.22, -11.564], [-2.034, 5.135, -10.644], [-1.485, 2.765, -10.572], [-8.375, 2.701, -10.562], [-1.091, 0.106, -10.546], [-2.622, 7.688, -10.586], [-5.891, 1.871, -10.534], [-3.604, 0.958, -10.49], [-4.449, 5.968, -10.504], [-5.101, -3.187, -10.485], [-6.377, 4.316, -10.493], [-5.512, -0.703, -10.457], [-7.431, -2.15, -10.004], [-7.689, -0.026, -8.506], [-9.608, 3.252, -8.34], [-1.822, 3.31, -8.283], [-5.834, 3.366, -8.277], [-3.84, 0.138, -8.248], [-3.911, 6.601, -8.257], [-5.729, -3.292, -8.205], [-1.918, 7.679, -7.52], [-5.846, 1.118, -7.479], [-3.827, 4.381, -7.473], [-7.666, -2.164, -7.46], [-3.823, -2.137, -7.453], [-7.747, 4.461, -7.448], [-1.852, 1.114, -7.417], [-7.693, -2.221, -5.104], [-1.923, 7.773, -5.104], [-5.77, 1.11, -5.104], [-7.693, 4.442, -5.104], [-1.923, 1.11, -5.104], [-3.846, 4.442, -5.104], [-3.846, -2.221, -5.104], [-5.77, -1.11, -4.318], [-7.693, 2.221, -4.318], [-3.846, 2.221, -4.318], [-5.77, 5.552, -4.318], [-7.693, -4.442, -4.318], [-1.923, 5.552, -4.318], [-1.923, -1.11, -4.318], [-5.77, -1.11, -1.963], [-7.693, 2.221, -1.963], [-3.846, 2.221, -1.963], [-5.77, 5.552, -1.963], [-7.693, -4.442, -1.963], [-1.923, 5.552, -1.963], [-1.923, -1.11, -1.963], [-3.846, 0.0, -1.178], [-5.77, 3.331, -1.178], [-1.923, 3.331, -1.178], [-3.846, 6.662, -1.178], [-5.77, -3.331, -1.178], [-7.693, 0.0, -1.178], [-1.923, 9.993, -1.178], [-3.846, 0.0, 1.178], [-5.77, 3.331, 1.178], [-1.923, 3.331, 1.178], [-3.846, 6.662, 1.178], [-5.77, -3.331, 1.178], [-7.693, 0.0, 1.178], [-1.923, 9.993, 1.178], [-1.923, 1.11, 1.963], [-3.846, 4.442, 1.963], [-7.693, -2.221, 1.963], [-1.923, 7.773, 1.963], [-3.846, -2.221, 1.963], [-5.77, 1.11, 1.963], [-7.693, 4.442, 1.963], [-1.923, 1.11, 4.318], [-3.846, 4.442, 4.318], [-7.693, -2.221, 4.318], [-1.923, 7.773, 4.318], [-3.846, -2.221, 4.318], [-5.77, 1.11, 4.318], [-7.693, 4.442, 4.318], [-7.693, -4.442, 5.104], [-1.923, 5.552, 5.104], [-5.77, -1.11, 5.104], [-7.693, 2.221, 5.104], [-1.923, -1.11, 5.104], [-3.846, 2.221, 5.104], [-5.77, 5.552, 5.104], [-1.991, 5.575, 7.414], [-3.875, 2.376, 7.431], [-7.748, 2.148, 7.444], [-2.03, -0.945, 7.446], [-5.786, 5.622, 7.447], [-7.554, -4.505, 7.495], [-5.841, -1.138, 7.539], [-3.995, 0.193, 8.228], [-3.87, 6.889, 8.316], [-7.821, -0.037, 8.322], [-1.939, 9.909, 8.322], [-1.535, 3.402, 8.506], [-5.722, -3.352, 8.515], [-6.224, 3.517, 8.58], [-3.855, 4.375, 8.927], [-4.058, -1.786, 9.978], [-8.724, -0.035, 10.567], [-9.339, 2.436, 10.604], [-8.307, -2.599, 10.627], [-2.606, 2.511, 10.658], [-7.969, -5.088, 10.679], [-3.531, 7.433, 10.661], [-7.348, 4.029, 10.662], [-6.319, -0.892, 10.729], [-4.443, 0.645, 10.729], [-5.382, 5.67, 10.706], [-5.011, 3.139, 10.81], [-5.951, -3.472, 11.633], [-3.055, 4.907, 11.902], [-2.077, -0.085, 11.91], [-6.877, 1.562, 11.924], [-7.853, -1.201, 12.486], [-4.978, 7.149, 12.506], [-8.833, 3.786, 12.506], [-3.966, 2.066, 12.609], [-1.124, 2.714, 12.934], [-4.948, -0.714, 12.951], [-2.078, 7.672, 12.923], [-5.959, 4.354, 12.966], [-4.521, -3.163, 14.308], [-6.876, -2.342, 14.315], [-6.42, -4.791, 14.335], [-2.555, -1.485, 14.342], [-7.372, 0.178, 14.355], [-0.648, 0.182, 14.358], [-4.01, 6.012, 14.354], [-1.614, 5.183, 14.361], [-7.86, 2.669, 14.364], [-3.024, 0.993, 14.387], [-5.474, 1.83, 14.388], [-3.527, 3.537, 14.386], [-5.941, 4.345, 15.817], [-2.088, 7.674, 15.79], [-4.974, -0.661, 15.809], [-1.125, 2.682, 15.806], [-2.086, -0.103, 16.283], [-5.939, -3.431, 16.263], [-3.051, 4.903, 16.282], [-6.901, 1.567, 16.281], [-4.012, 2.122, 16.758], [-7.861, -1.209, 16.74], [-4.974, 7.118, 16.741], [-8.825, 3.786, 16.747], [-3.529, -0.379, 18.211], [-7.379, -3.71, 18.202], [-4.492, 4.621, 18.211], [-8.339, 1.289, 18.198], [-3.049, 8.781, 18.21], [-6.899, 5.452, 18.204], [-2.088, 3.789, 18.211], [-5.937, 0.456, 18.204], [-1.607, 1.29, 18.215], [-5.459, -2.047, 18.198], [-2.573, 6.286, 18.207], [-6.422, 2.954, 18.207], [-4.012, 2.123, 19.669], [-7.862, -1.208, 19.658], [-4.973, 7.117, 19.655], [-8.825, 3.784, 19.67], [-2.094, 7.674, 20.131], [-5.942, 4.334, 20.126], [-1.125, 2.674, 20.138], [-4.982, -0.645, 20.116], [-2.088, -0.094, 20.612], [-5.948, -3.433, 20.586], [-3.046, 4.892, 20.618], [-6.905, 1.568, 20.603]]}, "structure_relaxed_in_r2scan": {"lattice_angstrom": [[-1.923, 9.993, 0.0], [-7.693, -6.662, 0.0], [2.942, -0.841, 36.222]], "species": ["Cr", "Cr", "Cr", "Cr", "Cr", "Cr", "Cr", "Cr", "Cr", "Cr", "Cr", "Cr", "Nb", "Nb", "Nb", "Nb", "Cr", "Cr", "Si", "Cr", "Nb", "Nb", "Nb", "Nb", "Si", "Si", "Si", "Si", "Si", "Si", "Si", "Si", "Si", "Si", "Si", "Cr", "Si", "Si", "Si", "Si", "Si", "Si", "Si", "Si", "Si", "Si", "Si", "Si", "Si", "Si", "Si", "Si", "Si", "Si", "Si", "Si", "Si", "Si", "Si", "Si", "Si", "Si", "Si", "Si", "Si", "Si", "Si", "Si", "Si", "Si", "Si", "Si", "Si", "Si", "Si", "Si", "Si", "Si", "Si", "Si", "Si", "Si", "Si", "Si", "Si", "Si", "Si", "Si", "Si", "Si", "Si", "Si", "Si", "Si", "Si", "Si", "Si", "Si", "Si", "Si", "Si", "Si", "Si", "Si", "Si", "Si", "Si", "Si", "Si", "Si", "Si", "Si", "Si", "Si", "Si", "Si", "Si", "Si", "Si", "Si", "Nb", "Nb", "Si", "Si", "Si", "Si", "Si", "Si", "Si", "Si", "Si", "Si", "Si", "Nb", "Nb", "Nb", "Nb", "Cr", "Cr", "Cr", "Cr", "Nb", "Nb", "Nb", "Nb", "Cr", "Cr", "Cr", "Cr", "Cr", "Cr", "Cr", "Cr", "Cr", "Cr", "Cr", "Cr", "Nb", "Nb", "Nb", "Nb", "Cr", "Cr", "Cr", "Cr", "Nb", "Nb", "Nb", "Nb", "Cr", "Cr", "Cr", "Cr", "Cr", "Cr", "Cr", "Cr", "Cr", "Cr", "Cr", "Cr", "Nb", "Nb", "Nb", "Nb", "Cr", "Cr", "Cr", "Cr", "Nb", "Nb", "Nb", "Nb"], "cartesian_positions_angstrom": [[-6.983, -0.873, -14.235], [-7.914, 4.095, -14.25], [-6.468, -3.4, -14.258], [-3.585, 4.905, -14.222], [-4.074, 7.434, -14.234], [-0.704, 1.598, -14.196], [-1.624, 6.588, -14.21], [-7.411, 1.57, -14.205], [-5.474, 3.226, -14.205], [-2.638, -0.115, -14.193], [-3.091, 2.396, -14.21], [-4.616, -1.76, -14.229], [-1.115, 4.126, -12.801], [-2.103, 9.082, -12.8], [-6.03, 5.804, -12.862], [-5.074, 0.622, -12.781], [-3.097, 6.302, -12.476], [-6.872, 2.983, -12.449], [-6.21, -2.019, -12.298], [-2.122, 1.29, -12.372], [-6.889, -4.799, -11.833], [-4.013, 3.544, -11.854], [-3.143, -1.56, -11.79], [-7.915, 0.255, -11.528], [-2.054, 5.166, -10.595], [-1.478, 2.751, -10.552], [-8.376, 2.741, -10.551], [-1.145, 0.099, -10.551], [-2.644, 7.697, -10.572], [-5.898, 1.873, -10.524], [-3.609, 0.971, -10.493], [-4.515, 6.005, -10.502], [-5.079, -3.192, -10.468], [-6.388, 4.366, -10.502], [-5.551, -0.657, -10.404], [-7.448, -2.154, -10.04], [-7.69, -0.014, -8.552], [-9.578, 3.224, -8.357], [-1.845, 3.277, -8.267], [-5.838, 3.327, -8.31], [-3.84, 0.138, -8.262], [-3.886, 6.592, -8.259], [-5.742, -3.297, -8.19], [-1.9, 7.666, -7.502], [-5.852, 1.09, -7.467], [-3.842, 4.362, -7.48], [-7.684, -2.154, -7.471], [-3.819, -2.145, -7.467], [-7.732, 4.451, -7.445], [-1.84, 1.072, -7.413], [-7.693, -2.221, -5.104], [-1.923, 7.773, -5.104], [-5.77, 1.11, -5.104], [-7.693, 4.442, -5.104], [-1.923, 1.11, -5.104], [-3.846, 4.442, -5.104], [-3.846, -2.221, -5.104], [-5.77, -1.11, -4.318], [-7.693, 2.221, -4.318], [-3.846, 2.221, -4.318], [-5.77, 5.552, -4.318], [-7.693, -4.442, -4.318], [-1.923, 5.552, -4.318], [-1.923, -1.11, -4.318], [-5.77, -1.11, -1.963], [-7.693, 2.221, -1.963], [-3.846, 2.221, -1.963], [-5.77, 5.552, -1.963], [-7.693, -4.442, -1.963], [-1.923, 5.552, -1.963], [-1.923, -1.11, -1.963], [-3.846, 0.0, -1.178], [-5.77, 3.331, -1.178], [-1.923, 3.331, -1.178], [-3.846, 6.662, -1.178], [-5.77, -3.331, -1.178], [-7.693, 0.0, -1.178], [-1.923, 9.993, -1.178], [-3.846, 0.0, 1.178], [-5.77, 3.331, 1.178], [-1.923, 3.331, 1.178], [-3.846, 6.662, 1.178], [-5.77, -3.331, 1.178], [-7.693, 0.0, 1.178], [-1.923, 9.993, 1.178], [-1.923, 1.11, 1.963], [-3.846, 4.442, 1.963], [-7.693, -2.221, 1.963], [-1.923, 7.773, 1.963], [-3.846, -2.221, 1.963], [-5.77, 1.11, 1.963], [-7.693, 4.442, 1.963], [-1.923, 1.11, 4.318], [-3.846, 4.442, 4.318], [-7.693, -2.221, 4.318], [-1.923, 7.773, 4.318], [-3.846, -2.221, 4.318], [-5.77, 1.11, 4.318], [-7.693, 4.442, 4.318], [-7.693, -4.442, 5.104], [-1.923, 5.552, 5.104], [-5.77, -1.11, 5.104], [-7.693, 2.221, 5.104], [-1.923, -1.11, 5.104], [-3.846, 2.221, 5.104], [-5.77, 5.552, 5.104], [-1.948, 5.582, 7.411], [-3.941, 2.36, 7.434], [-7.718, 2.151, 7.447], [-1.998, -0.941, 7.462], [-5.807, 5.657, 7.454], [-7.578, -4.505, 7.483], [-5.848, -1.156, 7.555], [-3.986, 0.186, 8.237], [-3.837, 6.856, 8.279], [-7.784, -0.037, 8.371], [-1.904, 9.928, 8.337], [-1.495, 3.427, 8.568], [-5.768, -3.365, 8.539], [-6.205, 3.575, 8.534], [-3.825, 4.369, 8.94], [-4.102, -1.799, 9.987], [-8.763, -0.022, 10.592], [-9.358, 2.434, 10.607], [-8.286, -2.56, 10.645], [-2.577, 2.516, 10.662], [-7.966, -5.084, 10.668], [-3.53, 7.441, 10.653], [-7.359, 4.003, 10.626], [-6.35, -0.854, 10.712], [-4.467, 0.665, 10.687], [-5.344, 5.665, 10.69], [-4.991, 3.131, 10.787], [-5.928, -3.479, 11.529], [-3.022, 4.912, 11.928], [-2.043, -0.07, 11.933], [-6.852, 1.543, 11.943], [-7.841, -1.178, 12.565], [-4.975, 7.139, 12.535], [-8.795, 3.775, 12.565], [-3.942, 2.046, 12.629], [-1.097, 2.726, 12.924], [-4.913, -0.725, 12.925], [-2.082, 7.666, 12.949], [-5.938, 4.354, 12.926], [-4.509, -3.171, 14.291], [-6.85, -2.332, 14.312], [-6.406, -4.804, 14.314], [-2.552, -1.494, 14.326], [-7.355, 0.18, 14.33], [-0.644, 0.194, 14.344], [-4.018, 6.015, 14.344], [-1.592, 5.183, 14.36], [-7.853, 2.675, 14.343], [-3.014, 1.001, 14.373], [-5.451, 1.839, 14.37], [-3.531, 3.527, 14.381], [-5.94, 4.36, 15.802], [-2.08, 7.685, 15.789], [-4.965, -0.661, 15.803], [-1.107, 2.7, 15.796], [-2.077, -0.094, 16.261], [-5.935, -3.428, 16.236], [-3.043, 4.908, 16.252], [-6.892, 1.574, 16.264], [-4.012, 2.128, 16.746], [-7.851, -1.194, 16.732], [-4.97, 7.122, 16.737], [-8.821, 3.788, 16.737], [-3.52, -0.365, 18.176], [-7.37, -3.706, 18.172], [-4.494, 4.629, 18.178], [-8.339, 1.294, 18.172], [-3.041, 8.787, 18.17], [-6.897, 5.458, 18.166], [-2.082, 3.796, 18.182], [-5.931, 0.465, 18.181], [-1.601, 1.295, 18.179], [-5.452, -2.038, 18.166], [-2.562, 6.29, 18.167], [-6.417, 2.964, 18.178], [-4.007, 2.139, 19.616], [-7.854, -1.202, 19.616], [-4.96, 7.123, 19.599], [-8.817, 3.795, 19.633], [-2.088, 7.68, 20.108], [-5.939, 4.346, 20.094], [-1.12, 2.681, 20.091], [-4.977, -0.633, 20.082], [-2.085, -0.1, 20.545], [-5.927, -3.415, 20.538], [-3.037, 4.904, 20.546], [-6.895, 1.571, 20.566]]}}], "notes_on_the_results": {"notes": ["in all of its cells the two crystals have mixed, so the interface isn't abrupt: the barrier there is that of the mixed layer found, and not of the contact's own crystal and face, and the interface energy includes the heat of that reaction, as far as this thin cell and short search let it go"]}, "run_times": ["structure search with the learned potential PET-MAD, 4 runs (193 to 258 atoms): 1,133 to 1,567 s each on 16 vCPUs (AMD EPYC, Intel Xeon).", "r²SCAN relaxation in our DFT code, 3 runs (193 to 229 atoms): 228 to 525 s each on 16 vCPUs (AMD EPYC).", "r²SCAN single point in our DFT code (229 atoms): 549 s on 60 vCPUs (AMD EPYC).", "r²SCAN single point in our DFT code, 3 runs (193 to 258 atoms): 170 to 363 s each on 60 vCPUs (AMD EPYC, Intel Xeon).", "r²SCAN relaxation in our DFT code (258 atoms): 192 s on 60 vCPUs (AMD EPYC)."]}